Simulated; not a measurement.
{"formula": "Ba2AgSi3", "space_group": "Fddd", "property": "doping limits", "method": {"name": "r²SCAN supercells of the charged native defects, at one k-point, corrected for their size, and set against HSE06's band edges", "program": "VASP 6.6.1, with our DFT code for the band edges and the permittivity, and pydefect 0.10.1 for the correction", "known_error": "Where two crystals' limits differed by 0.75 eV or more, the one with the lower value had reached the higher measured carrier density in 26 of 26 p-type pairs, mostly against three oxides, and 36 of 47 n-type ones, and in wide gaps the limits can be too hopeful by 0.7 eV or more."}, "notes": ["A limit is the Fermi level at which the first of these native defects costs nothing, and says nothing of whether a dopant dissolves or is shallow.", "The remaining notes are on the crystal's structure and ground state.", "In an intermetallic compound, boride, carbide or silicide of a transition metal, the gap in r²SCAN can be too wide as well as too narrow."], "caution": "The crystal's structure or ground state is in some doubt; see the notes after the results.", "structure": {"origin_choice": 2, "cell": {"a": 8.615, "b": 14.934, "c": 19.893}, "sites": [["Ba", "16g", 0.125, 0.125, 0.0006], ["Ba", "16g", 0.125, 0.125, 0.5004], ["Ag", "16f", 0.125, 0.292, 0.125], ["Si", "16f", 0.125, 0.4653, 0.125], ["Si", "32h", 0.114, 0.2953, 0.878]], "relaxed_in": "r²SCAN", "starting_structure": "a measured one from the Crystallography Open Database"}, "values": {"host_band_gap_eV": 0.17, "p_type_limit_above_valence_band_eV": -0.6, "n_type_limit_below_conduction_band_eV": -0.99, "growth_for_these_limits": "the best for each doping"}, "ground_state": {"method": "r²SCAN", "program": "our DFT code", "energy_above_hull_meV_per_atom": 0, "magnetic_order": "none"}, "notes_on_the_results": {"notes": ["The limits are from vacancies of Ba, Ag and Si; the vacancy of a whole Si₆ group; interstitial Ba, Ag and Si; the antisites Ba on Ag, Ba on Si, Ag on Ba, Ag on Si, Si on Ba and Si on Ag. Net charges are in brackets, with any spin. The elements' usual charges are no guide here, so each is taken with its electrons paired at growing charges of both signs, up to one that is too great for it, and beyond 4 only as far as its ions' full charges lead. One that involves only Ba keeps its usual charge, though. Unpaired electrons are tried where one of those states has a level for them. A listed state needn't be the defect's stable one anywhere in the gap, and at a high charge may include carriers that the host traps beside it. A defect that rebuilds its bonds in a way that wasn't calculated may cost less, which would make a limit too hopeful. No group was calculated as an interstitial. The supercell has 72 atoms, and its images lie 12.4 Å apart. There, at one mean-value k-point, away from Γ, VASP relaxed 134 defect structures with PBEsol, and then, with r²SCAN, each defect's best at each charge that it held. A relaxation stops, often at its first step in the second functional, once it is predicted to gain under 4 meV more in the first or 8 meV in the second, and that gain is counted. One that runs out of steps may have up to 50 meV left. The size correction (after Kumagai and Oba) uses a static permittivity of 27 to 41 by axis, from our DFT code's perturbation theory with r²SCAN. That functional gives this crystal a direct gap of only 0.11 eV, so the permittivity is a rough one, from a coarse k-mesh that avoids the points of high symmetry.", "Aligned by the mean electrostatic potential, HSE06's valence-band top lies 0.11 eV below r²SCAN's, and its conduction-band bottom 0.01 eV below r²SCAN's, whose gap is 0.07 eV with the supercell's settings. The chemical potentials are bounded by the crystal's competing phases, calculated in our DFT code with r²SCAN at 0 K. Any lower form of its own formula is ignored.", "p-type limit: −0.60 eV, counted from the valence-band top into the gap, and so inside the band. Only with the Fermi level there would Ag on Si (3+) and Si on Ag (+) cost nothing. This is in the growth that favours p-type doping most, with chemical potentials, counted from the elements at 0 K, of −1.53 eV for Ba, −0.05 eV for Ag and 0.00 eV for Si, in equilibrium with elemental Si.", "In that growth, with the Fermi level at the valence-band top, the formation energies, in the order in which the donors would pin it, are 1.81 eV for Ag on Si (3+), 0.60 eV for Si on Ag (+), 1.55 eV for Ag on Si (2+, spin 1/2), 1.93 eV for the Si vacancy (2+), 1.37 eV for Ag on Si (+), 2.97 eV for interstitial Si (2+), 6.73 eV for the Si₆ vacancy (4+), 1.72 eV for interstitial Ag (+), 1.97 eV for the Si vacancy (+, spin 1/2), 4.52 eV for Ba on Si (2+), 4.73 eV for interstitial Ba (2+), 2.98 eV for interstitial Si (+, spin 1/2), 3.60 eV for Ba on Ag (+) and 4.55 eV for Ba on Si (+, spin 1/2). Where a defect costs more at a greater charge, by these energies it never takes that charge with the Fermi level in the gap. Ag on Si (3+) has 2 Si at 2.52 Å and 1 Ag at 2.83 Å, where Si had 2 Si at 2.38 Å and 1 Ag at 2.59 Å.", "n-type limit: −0.99 eV, counted from the conduction-band bottom into the gap, and so inside the band. Only with the Fermi level there would the Ag vacancy (−) cost nothing. This is in the growth that favours n-type doping most, with chemical potentials, counted from the elements at 0 K, of −0.98 eV for Ba, 0.00 eV for Ag and −0.38 eV for Si, in equilibrium with elemental Ag and solid BaAg₅ from the Materials Project.", "In that growth, with the Fermi level at the conduction-band bottom, the formation energies, in the order in which the acceptors would pin it, are 0.99 eV for the Ag vacancy (−), 2.18 eV for the Ba vacancy (2−), 1.22 eV for Ag on Si (−), 3.42 eV for Si on Ba (2−), 1.92 eV for Ag on Ba (−) and 2.39 eV for interstitial Ag (−). Around the Ag vacancy (−), its 3 nearest Si (at first 2.60 Å away) move about 0.05 Å outwards.", "The Ag vacancy (+), the Si vacancy (4+), the Si vacancy (3+), the Si₆ vacancy (6+), the Si₆ vacancy (5+), interstitial Ag (3+), interstitial Ag (2+), interstitial Si (4+), interstitial Si (3+), Ba on Ag (3+), Ba on Ag (2+), Ba on Si (4+), Ba on Si (3+), Ag on Ba (+), Ag on Si (5+), Ag on Si (4+), Si on Ba (2+), Si on Ba (+), Si on Ag (3+) and Si on Ag (2+) are left out, since each doesn't hold that charge here, and takes electrons from the valence band or from distant atoms. The Si₆ vacancy (2+), the Ag vacancy (3−), the Ag vacancy (2−), the Si vacancy (2−), the Si vacancy (−), the Si₆ vacancy (2−), the Si₆ vacancy (−), interstitial Ag (3−), interstitial Ag (2−), interstitial Si (2−), interstitial Si (−), Ba on Ag (−), Ba on Si (2−), Ba on Si (−), Ag on Ba (3−), Ag on Ba (2−), Ag on Si (3−), Ag on Si (2−), Si on Ba (4−), Si on Ba (3−), Si on Ag (−), Si on Ag (3−) and Si on Ag (2−) are left out, since each doesn't hold that charge here, and gives electrons to the conduction band or to distant atoms. Whether a defect holds a charge was tested only in PBEsol or r²SCAN, so a state that is left out might be held with the Fermi level between r²SCAN's band edge and HSE06's. The p-type limit lies beyond r²SCAN's own band edge, so such a state could pin the Fermi level sooner. A hole or an electron in a wide orbital that is made of a band's own states is taken to move with that band's edge from r²SCAN to HSE06. The formation energies above include that change, which is 0.23 eV for Ag on Si (3+) and 0.11 eV for Ag on Si (2+, spin 1/2). Far inside a band, a charge state that wasn't calculated can form first. So may one that the defect doesn't hold at the band's edge. Such a limit can therefore be too hopeful, by up to about 1 eV.", "The remaining notes are on the crystal's structure and ground state.", "Learned potentials relaxed some other structures of this formula and put them higher, and DFT didn't calculate them, so one may still be lower."]}, "run_times": {"this_property": ["Our DFT code, r²SCAN single point (24 atoms, 3×3×3 k-mesh): 19 s on 4 vCPUs (AMD EPYC).", "Our DFT code, HSE06 single point with band energies, 3 runs (24 atoms, 45 k-points): from 5.8 min (bands at 2 k-points) to 7.0 min (bands at 4 k-points) on 32 vCPUs (AMD EPYC), summing to 19 min.", "Our DFT code, r²SCAN single point with band energies (24 atoms, 45 k-points, bands at 4 k-points): 13 s on 16 vCPUs (AMD EPYC).", "Our DFT code, r²SCAN DFPT permittivity and Born charges with their ground state (24 atoms, 3×3×3 k-mesh): 11 min on 16 vCPUs (AMD EPYC).", "Our DFT code, r²SCAN DFPT Γ-point phonons with their ground state (24 atoms, 3×3×3 k-mesh): 77 min on 16 vCPUs (AMD EPYC).", "pydefect, finite-size charge corrections, 156 runs: 2 to 4 s each on 4 vCPUs, summing to 7.3 min.", "Its runs, timed or not, include those on the perfect crystal, and any on an element, but not those behind its hull of competing phases."]}}